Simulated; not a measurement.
{"material": "amorphous Ga₀.₆Hf₀.₄O₁.₇ on GaN", "family": "amorphous insulators on GaN and silicon carbide", "design": {"channel": "GaN", "host": "Ga", "guest": "Hf", "share": 0.4, "nitrogen": 0}, "what": "one periodic stack of amorphous Ga₀.₆Hf₀.₄O₁.₇ and GaN(0001), with two interfaces", "formula": "Ga146Hf17H18N120O82", "method": "Quenched from the melt with the learned potential PET-MAD, and partly relaxed in r²SCAN with the channel's inner planes held. The barriers use this stack's line-up, HSE06 edges for the channel, and dielectric-dependent PBE0 edges for the vibrating glass. The channel is two mirrored halves, whose backs are capped with hydrogen and face each other across a gap.", "check_against_measurements": {"summary": "Barriers for holes were compared with 18 photoemission values from three groups, mostly of simple oxides on GaN. A change of insulator within one group's values was 0.63 eV off, against 1.03 eV for predicting no change, but among the metal oxides alone it was hardly better than predicting no change. Barriers for electrons failed the same check (1.6 eV off, no better than no change), and oxynitrides, the interface's own dipole and the other properties are unchecked.", "properties": {"barrier for holes": {"bar": "missed, with an error in a change of 0.63 eV, where 0.5 was allowed and predicting no change gives 1.03", "least_change_taken_as_resolved": "0.65 eV"}}, "failed": {"barrier for electrons": "an error in a change of 1.63 eV, against a bar of 0.50 and 1.60 for predicting no change"}}, "known_limit": "Against 12 measured cases on GaN and SiC, ten of this method's conduction edges were within about 0.8 eV, as often high as low. MgO's was about 3 eV too low, and that of an oxide of Al and Ti 1.5 eV too high. So a change in the barrier for electrons between insulators was no better than predicting none.", "caveats": ["By our own rule, a cell is partly crystallised if its cations' strongest Bragg peak is over half a perfect crystal's. Glassy ones have 0.15 to 0.4 of it, and some lie between.", "The hybrid's gaps of these glasses can miss those of real films by about 2 eV either way. Silica's is 9.9 eV against a measured 8.9 (Afanas'ev and Stesmans, 2000), and MgO's barriers on GaN are 2.3 eV for holes and 0.1 for electrons, against a measured 1.2 and 2.8 (Supardan and colleagues, 2019)."], "against_photoemission": "This very pair wasn't compared. In the check's Ga₂O₃ on GaN, the insulator's conduction edge over the channel's valence edge is 0.38 eV below one group's measured value, and the barrier for holes is within 0.1 eV of one group's measured value. This design may miss by another amount.", "quench_ps": 14.1, "partly_crystallised": false, "strongest_bragg_peak_of_the_cations": 0.332, "barriers_ev": {"electrons": 0.874, "holes": 1.301}, "r2scan_gap_at_one_k_point_ev": 2.302, "largest_force_left_ev_angstrom": 0.07, "structure_from_learned_potential": {"lattice_angstrom": [[9.567, 5.524, 0.0], [-9.567, 5.524, 0.0], [0.0, 0.0, 45.985]], "sites_fractional": [["Ga", 0.0019, 0.5003, 0.6082], ["Ga", 0.1656, 0.8328, 0.6101], ["Ga", 0.9965, 0.9967, 0.6105], ["Ga", 0.1641, 0.3343, 0.61], ["Ga", 0.3358, 0.6703, 0.6083], ["Ga", 0.3339, 0.165, 0.6093], ["Ga", 0.4958, 0.4962, 0.6104], ["Ga", 0.6685, 0.8337, 0.6086], ["Ga", 0.4994, 0.0006, 0.6098], ["Ga", 0.6613, 0.3302, 0.6123], ["Ga", 0.8317, 0.6657, 0.6095], ["Ga", 0.8349, 0.1647, 0.611], ["N", 0.1686, 0.6691, 0.5952], ["N", 0.3323, 0.9975, 0.5957], ["N", 0.1647, 0.1659, 0.5973], ["N", 0.3319, 0.5001, 0.5961], ["N", 0.5026, 0.8359, 0.5958], ["N", 0.4986, 0.3318, 0.5956], ["N", 0.6635, 0.6633, 0.5963], ["N", 0.8339, 0.9991, 0.5954], ["N", 0.6682, 0.1676, 0.5974], ["N", 0.8302, 0.4966, 0.5972], ["N", 0.9981, 0.8319, 0.5958], ["N", 0.9986, 0.3324, 0.5956], ["Ga", 0.1671, 0.6675, 0.5532], ["Ga", 0.3331, 0.9994, 0.5536], ["Ga", 0.1663, 0.1664, 0.5542], ["Ga", 0.3333, 0.4998, 0.5537], ["Ga", 0.5005, 0.8341, 0.5534], ["Ga", 0.5002, 0.3332, 0.5537], ["Ga", 0.666, 0.6659, 0.5537], ["Ga", 0.8339, 0.0003, 0.5535], ["Ga", 0.6673, 0.1674, 0.5545], ["Ga", 0.8322, 0.499, 0.5542], ["Ga", 0.9999, 0.8333, 0.5537], ["Ga", 0.9998, 0.3328, 0.5535], ["N", 0.0, 0.5, 0.5397], ["N", 0.1667, 0.8333, 0.5397], ["N", 0.0, 0.0, 0.5397], ["N", 0.1667, 0.3333, 0.5397], ["N", 0.3333, 0.6667, 0.5397], ["N", 0.3333, 0.1667, 0.5397], ["N", 0.5, 0.5, 0.5397], ["N", 0.6667, 0.8333, 0.5397], ["N", 0.5, 0.0, 0.5397], ["N", 0.6667, 0.3333, 0.5397], ["N", 0.8333, 0.6667, 0.5397], ["N", 0.8333, 0.1667, 0.5397], ["Ga", 0.0, 0.5, 0.4972], ["Ga", 0.1667, 0.8333, 0.4972], ["Ga", 0.0, 0.0, 0.4972], ["Ga", 0.1667, 0.3333, 0.4972], ["Ga", 0.3333, 0.6667, 0.4972], ["Ga", 0.3333, 0.1667, 0.4972], ["Ga", 0.5, 0.5, 0.4972], ["Ga", 0.6667, 0.8333, 0.4972], ["Ga", 0.5, 0.0, 0.4972], ["Ga", 0.6667, 0.3333, 0.4972], ["Ga", 0.8333, 0.6667, 0.4972], ["Ga", 0.8333, 0.1667, 0.4972], ["N", 0.1667, 0.6667, 0.4833], ["N", 0.3333, 1.0, 0.4833], ["N", 0.1667, 0.1667, 0.4833], ["N", 0.3333, 0.5, 0.4833], ["N", 0.5, 0.8333, 0.4833], ["N", 0.5, 0.3333, 0.4833], ["N", 0.6667, 0.6667, 0.4833], ["N", 0.8333, 1.0, 0.4833], ["N", 0.6667, 0.1667, 0.4833], ["N", 0.8333, 0.5, 0.4833], ["N", 0.0, 0.8333, 0.4833], ["N", 1.0, 0.3333, 0.4833], ["Ga", 0.1667, 0.6667, 0.4407], ["Ga", 0.3333, 1.0, 0.4407], ["Ga", 0.1667, 0.1667, 0.4407], ["Ga", 0.3333, 0.5, 0.4407], ["Ga", 0.5, 0.8333, 0.4407], ["Ga", 0.5, 0.3333, 0.4407], ["Ga", 0.6667, 0.6667, 0.4407], ["Ga", 0.8333, 1.0, 0.4407], ["Ga", 0.6667, 0.1667, 0.4407], ["Ga", 0.8333, 0.5, 0.4407], ["Ga", 0.0, 0.8333, 0.4407], ["Ga", 1.0, 0.3333, 0.4407], ["N", 0.0, 0.5, 0.4268], ["N", 0.1667, 0.8333, 0.4268], ["N", 0.0, 0.0, 0.4268], ["N", 0.1667, 0.3333, 0.4268], ["N", 0.3333, 0.6667, 0.4268], ["N", 0.3333, 0.1667, 0.4268], ["N", 0.5, 0.5, 0.4268], ["N", 0.6667, 0.8333, 0.4268], ["N", 0.5, 0.0, 0.4268], ["N", 0.6667, 0.3333, 0.4268], ["N", 0.8333, 0.6667, 0.4268], ["N", 0.8333, 0.1667, 0.4268], ["Ga", 0.0, 0.5, 0.3842], ["Ga", 0.1667, 0.8333, 0.3842], ["Ga", 0.0, 0.0, 0.3842], ["Ga", 0.1667, 0.3333, 0.3842], ["Ga", 0.3333, 0.6667, 0.3842], ["Ga", 0.3333, 0.1667, 0.3842], ["Ga", 0.5, 0.5, 0.3842], ["Ga", 0.6667, 0.8333, 0.3842], ["Ga", 0.5, 0.0, 0.3842], ["Ga", 0.6667, 0.3333, 0.3842], ["Ga", 0.8333, 0.6667, 0.3842], ["Ga", 0.8333, 0.1667, 0.3842], ["N", 0.1667, 0.6667, 0.3703], ["N", 0.3333, 1.0, 0.3703], ["N", 0.1667, 0.1667, 0.3703], ["N", 0.3333, 0.5, 0.3703], ["N", 0.5, 0.8333, 0.3703], ["N", 0.5, 0.3333, 0.3703], ["N", 0.6667, 0.6667, 0.3703], ["N", 0.8333, 1.0, 0.3703], ["N", 0.6667, 0.1667, 0.3703], ["N", 0.8333, 0.5, 0.3703], ["N", 0.0, 0.8333, 0.3703], ["N", 1.0, 0.3333, 0.3703], ["H", 0.3333, 1.0, 0.3481], ["H", 0.1667, 0.1667, 0.3481], ["H", 0.3333, 0.5, 0.3481], ["H", 0.5, 0.8333, 0.3481], ["H", 0.6667, 0.6667, 0.3481], ["H", 0.6667, 0.1667, 0.3481], ["H", 0.8333, 0.5, 0.3481], ["H", 0.0, 0.8333, 0.3481], ["H", 1.0, 0.3333, 0.3481], ["Ga", 0.0, 0.5, 0.9997], ["Ga", 0.1712, 0.8361, 0.9987], ["Ga", 0.0022, 0.0008, 0.9998], ["Ga", 0.1687, 0.3373, 0.0001], ["Ga", 0.3383, 0.6662, 0.9998], ["Ga", 0.3355, 0.1632, 0.0014], ["Ga", 0.4973, 0.4982, 0.0013], ["Ga", 0.6716, 0.8379, 0.9994], ["Ga", 0.5046, 0.9983, 0.0004], ["Ga", 0.6678, 0.3359, 0.0014], ["Ga", 0.8387, 0.6696, 0.9998], ["Ga", 0.838, 0.1709, 0.0002], ["N", 0.1696, 0.6684, 0.0121], ["N", 0.3362, 0.9968, 0.0144], ["N", 0.1684, 0.1675, 0.0129], ["N", 0.3338, 0.5008, 0.0153], ["N", 0.5041, 0.8325, 0.0145], ["N", 0.4999, 0.3323, 0.0151], ["N", 0.6695, 0.6681, 0.0123], ["N", 0.8375, 0.0028, 0.014], ["N", 0.6693, 0.1684, 0.0134], ["N", 0.8354, 0.503, 0.0144], ["N", 0.005, 0.8359, 0.0136], ["N", 0.0018, 0.3361, 0.0147], ["Ga", 0.1673, 0.667, 0.0556], ["Ga", 0.3335, 0.999, 0.0565], ["Ga", 0.1667, 0.167, 0.056], ["Ga", 0.3331, 0.5001, 0.0569], ["Ga", 0.5005, 0.8329, 0.0565], ["Ga", 0.5, 0.3332, 0.057], ["Ga", 0.6672, 0.6671, 0.0558], ["Ga", 0.8339, 0.0004, 0.0563], ["Ga", 0.6671, 0.1668, 0.0563], ["Ga", 0.834, 0.5006, 0.0566], ["Ga", 0.0011, 0.8338, 0.0562], ["Ga", 0.0003, 0.3338, 0.0565], ["N", 0.0, 0.5, 0.0704], ["N", 0.1667, 0.8333, 0.0704], ["N", 0.0, 0.0, 0.0704], ["N", 0.1667, 0.3333, 0.0704], ["N", 0.3333, 0.6667, 0.0704], ["N", 0.3333, 0.1667, 0.0704], ["N", 0.5, 0.5, 0.0704], ["N", 0.6667, 0.8333, 0.0704], ["N", 0.5, 0.0, 0.0704], ["N", 0.6667, 0.3333, 0.0704], ["N", 0.8333, 0.6667, 0.0704], ["N", 0.8333, 0.1667, 0.0704], ["Ga", 0.0, 0.5, 0.113], ["Ga", 0.1667, 0.8333, 0.113], ["Ga", 0.0, 0.0, 0.113], ["Ga", 0.1667, 0.3333, 0.113], ["Ga", 0.3333, 0.6667, 0.113], ["Ga", 0.3333, 0.1667, 0.113], ["Ga", 0.5, 0.5, 0.113], ["Ga", 0.6667, 0.8333, 0.113], ["Ga", 0.5, 0.0, 0.113], ["Ga", 0.6667, 0.3333, 0.113], ["Ga", 0.8333, 0.6667, 0.113], ["Ga", 0.8333, 0.1667, 0.113], ["N", 0.1667, 0.6667, 0.1269], ["N", 0.3333, 1.0, 0.1269], ["N", 0.1667, 0.1667, 0.1269], ["N", 0.3333, 0.5, 0.1269], ["N", 0.5, 0.8333, 0.1269], ["N", 0.5, 0.3333, 0.1269], ["N", 0.6667, 0.6667, 0.1269], ["N", 0.8333, 1.0, 0.1269], ["N", 0.6667, 0.1667, 0.1269], ["N", 0.8333, 0.5, 0.1269], ["N", 0.0, 0.8333, 0.1269], ["N", 1.0, 0.3333, 0.1269], ["Ga", 0.1667, 0.6667, 0.1694], ["Ga", 0.3333, 1.0, 0.1694], ["Ga", 0.1667, 0.1667, 0.1694], ["Ga", 0.3333, 0.5, 0.1694], ["Ga", 0.5, 0.8333, 0.1694], ["Ga", 0.5, 0.3333, 0.1694], ["Ga", 0.6667, 0.6667, 0.1694], ["Ga", 0.8333, 1.0, 0.1694], ["Ga", 0.6667, 0.1667, 0.1694], ["Ga", 0.8333, 0.5, 0.1694], ["Ga", 0.0, 0.8333, 0.1694], ["Ga", 1.0, 0.3333, 0.1694], ["N", 0.0, 0.5, 0.1834], ["N", 0.1667, 0.8333, 0.1834], ["N", 0.0, 0.0, 0.1834], ["N", 0.1667, 0.3333, 0.1834], ["N", 0.3333, 0.6667, 0.1834], ["N", 0.3333, 0.1667, 0.1834], ["N", 0.5, 0.5, 0.1834], ["N", 0.6667, 0.8333, 0.1834], ["N", 0.5, 0.0, 0.1834], ["N", 0.6667, 0.3333, 0.1834], ["N", 0.8333, 0.6667, 0.1834], ["N", 0.8333, 0.1667, 0.1834], ["Ga", 0.0, 0.5, 0.2259], ["Ga", 0.1667, 0.8333, 0.2259], ["Ga", 0.0, 0.0, 0.2259], ["Ga", 0.1667, 0.3333, 0.2259], ["Ga", 0.3333, 0.6667, 0.2259], ["Ga", 0.3333, 0.1667, 0.2259], ["Ga", 0.5, 0.5, 0.2259], ["Ga", 0.6667, 0.8333, 0.2259], ["Ga", 0.5, 0.0, 0.2259], ["Ga", 0.6667, 0.3333, 0.2259], ["Ga", 0.8333, 0.6667, 0.2259], ["Ga", 0.8333, 0.1667, 0.2259], ["N", 0.1667, 0.6667, 0.2398], ["N", 0.3333, 1.0, 0.2398], ["N", 0.1667, 0.1667, 0.2398], ["N", 0.3333, 0.5, 0.2398], ["N", 0.5, 0.8333, 0.2398], ["N", 0.5, 0.3333, 0.2398], ["N", 0.6667, 0.6667, 0.2398], ["N", 0.8333, 1.0, 0.2398], ["N", 0.6667, 0.1667, 0.2398], ["N", 0.8333, 0.5, 0.2398], ["N", 0.0, 0.8333, 0.2398], ["N", 1.0, 0.3333, 0.2398], ["H", 0.3333, 1.0, 0.262], ["H", 0.1667, 0.1667, 0.262], ["H", 0.3333, 0.5, 0.262], ["H", 0.5, 0.8333, 0.262], ["H", 0.6667, 0.6667, 0.262], ["H", 0.6667, 0.1667, 0.262], ["H", 0.8333, 0.5, 0.262], ["H", 0.0, 0.8333, 0.262], ["H", 1.0, 0.3333, 0.262], ["O", 0.3193, 0.0308, 0.6976], ["Ga", 0.3272, 0.3503, 0.6751], ["O", 0.4865, 0.6385, 0.9128], ["O", 0.2928, 0.1127, 0.8497], ["O", 0.9723, 0.4843, 0.9599], ["Hf", 0.0163, 0.8421, 0.9325], ["Ga", 0.5126, 0.8418, 0.6653], ["O", 0.9199, 0.6724, 0.9056], ["O", 0.9472, 0.9494, 0.9025], ["O", 0.1644, 0.3624, 0.961], ["Ga", 0.1215, 0.3381, 0.8864], ["Ga", 0.2832, 0.8421, 0.8809], ["Hf", 0.1009, 0.0091, 0.8687], ["O", 0.3118, 0.191, 0.752], ["O", 0.9271, 0.3545, 0.8051], ["Ga", 0.7471, 0.5505, 0.7544], ["Ga", 0.1961, 0.5306, 0.6669], ["O", 0.0142, 0.8288, 0.6948], ["Ga", 0.0113, 0.3587, 0.9391], ["O", 0.909, 0.5366, 0.7505], ["Hf", 0.4867, 0.1789, 0.8706], ["O", 0.8799, 0.9659, 0.7038], ["O", 0.4272, 0.9762, 0.8573], ["O", 0.351, 0.6856, 0.6491], ["O", 0.9311, 0.8456, 0.8513], ["O", 0.0369, 0.528, 0.6475], ["O", 0.3318, 0.1427, 0.649], ["O", 0.1325, 0.6047, 0.6985], ["O", 0.425, 0.9853, 0.7498], ["O", 0.6309, 0.1567, 0.6996], ["Ga", 0.0601, 0.7031, 0.7657], ["O", 0.3698, 0.6629, 0.9603], ["O", 0.4798, 0.3495, 0.6963], ["O", 0.1802, 0.8632, 0.9569], ["O", 0.4575, 0.4618, 0.9625], ["O", 0.1711, 0.9194, 0.8968], ["O", 0.874, 0.682, 0.9594], ["Hf", 0.7527, 0.3195, 0.7844], ["O", 0.6694, 0.8986, 0.7526], ["Ga", 0.3245, 0.492, 0.9374], ["Ga", 0.855, 0.658, 0.8675], ["O", 0.0434, 0.6833, 0.8044], ["O", 0.6982, 0.9332, 0.9047], ["O", 0.5579, 0.8129, 0.8532], ["Ga", 0.4865, 0.1438, 0.6718], ["O", 0.864, 0.1828, 0.9604], ["Hf", 0.5869, 0.0008, 0.8315], ["O", 0.3631, 0.3412, 0.8045], ["O", 0.4083, 0.6481, 0.7493], ["O", 0.0691, 0.1676, 0.8048], ["Ga", 0.8114, 0.8207, 0.6705], ["Ga", 0.3596, 0.722, 0.7818], ["O", 0.2061, 0.6765, 0.7575], ["Ga", 0.5146, 0.5109, 0.8879], ["Hf", 0.9824, 0.1595, 0.6809], ["Hf", 0.6027, 0.7245, 0.7317], ["O", 0.6397, 0.4522, 0.9109], ["O", 0.1704, 0.6873, 0.8621], ["Ga", 0.8432, 0.352, 0.8723], ["O", 0.1741, 0.4768, 0.9127], ["Ga", 0.6447, 0.4944, 0.6731], ["O", 0.6695, 0.8395, 0.6491], ["O", 0.6615, 0.3634, 0.9617], ["Ga", 0.2104, 0.2582, 0.7788], ["Hf", 0.0725, 0.5637, 0.8302], ["O", 0.5504, 0.6489, 0.8074], ["Ga", 0.9496, 0.8713, 0.7279], ["Hf", 0.5139, 0.8106, 0.9332], ["Hf", 0.2154, 0.5244, 0.7315], ["Hf", 0.0041, 0.656, 0.6756], ["Ga", 0.1691, 0.0011, 0.6714], ["O", 0.3539, 0.1443, 0.9619], ["O", 0.8771, 0.5159, 0.8522], ["O", 0.6274, 0.3195, 0.6522], ["Hf", 0.478, 0.3207, 0.9383], ["O", 0.1698, 0.355, 0.6507], ["O", 0.6197, 0.1624, 0.8054], ["O", 0.498, 0.9728, 0.9608], ["O", 0.8666, 0.1572, 0.6493], ["O", 0.4845, 0.4741, 0.6502], ["O", 0.98, 0.2088, 0.9113], ["Ga", 0.3241, 0.3061, 0.8447], ["O", 0.8008, 0.0446, 0.8391], ["O", 0.8134, 0.4999, 0.6921], ["O", 0.1019, 0.8838, 0.7503], ["O", 0.5477, 0.5131, 0.7523], ["O", 0.5437, 0.8486, 0.7041], ["O", 0.6517, 0.3525, 0.7424], ["O", 0.3613, 0.4877, 0.8598], ["O", 0.9864, 0.9804, 0.9585], ["O", 0.6883, 0.8732, 0.9594], ["O", 0.3771, 0.861, 0.9141], ["O", 0.6732, 0.6691, 0.694], ["Hf", 0.5991, 0.0137, 0.7347], ["O", 0.4474, 0.1448, 0.9122], ["Ga", 0.9554, 0.2146, 0.824], ["O", 0.4835, 0.8754, 0.8003], ["Ga", 0.5385, 0.4915, 0.7957], ["O", 0.506, 0.364, 0.8595], ["O", 0.9853, 0.9783, 0.6512], ["O", 0.6875, 0.6622, 0.8708], ["O", 0.7641, 0.2046, 0.7503], ["O", 0.4974, 0.9934, 0.6505], ["Ga", 0.4308, 0.6403, 0.8356], ["Ga", 0.2868, 0.0155, 0.7375], ["Ga", 0.3646, 0.9938, 0.9409], ["O", 0.8229, 0.6629, 0.6503], ["O", 0.3, 0.4889, 0.6959], ["O", 0.1417, 0.8299, 0.6499], ["O", 0.8712, 0.3816, 0.9108], ["O", 0.3591, 0.3636, 0.9113], ["O", 0.6975, 0.4742, 0.7933], ["O", 0.2691, 0.6034, 0.8138], ["Ga", 0.4745, 0.3331, 0.7356], ["O", 0.1759, 0.3631, 0.754], ["O", 0.0061, 0.3539, 0.8562], ["Hf", 0.8178, 0.4999, 0.9344], ["O", 0.9639, 0.3061, 0.7038], ["Hf", 0.8615, 0.0334, 0.9342], ["Hf", 0.7497, 0.8703, 0.868], ["Hf", 0.7994, 0.3305, 0.7136], ["O", 0.1722, 0.1746, 0.6874], ["O", 0.6758, 0.2015, 0.8625], ["O", 0.7971, 0.7354, 0.7474], ["O", 0.1434, 0.213, 0.8641]]}, "structure_after_r2scan": {"lattice_angstrom": [[9.567, 5.524, 0.0], [-9.567, 5.524, 0.0], [0.0, 0.0, 45.985]], "sites_fractional": [["Ga", 0.9998, 0.4991, 0.6082], ["Ga", 0.1639, 0.8316, 0.6103], ["Ga", 0.9948, 0.9953, 0.6105], ["Ga", 0.1624, 0.3331, 0.6101], ["Ga", 0.3335, 0.6686, 0.6086], ["Ga", 0.3322, 0.1636, 0.6094], ["Ga", 0.494, 0.495, 0.6104], ["Ga", 0.6667, 0.8327, 0.6087], ["Ga", 0.4976, 0.9993, 0.6098], ["Ga", 0.6595, 0.3289, 0.6126], ["Ga", 0.8299, 0.6646, 0.6095], ["Ga", 0.8332, 0.1636, 0.611], ["N", 0.167, 0.6681, 0.5953], ["N", 0.3308, 0.9963, 0.5957], ["N", 0.1632, 0.165, 0.5974], ["N", 0.3302, 0.4991, 0.5962], ["N", 0.5005, 0.8344, 0.5959], ["N", 0.4971, 0.3307, 0.5958], ["N", 0.6619, 0.6625, 0.5964], ["N", 0.8324, 0.9979, 0.5954], ["N", 0.6664, 0.1666, 0.5975], ["N", 0.8283, 0.4955, 0.5973], ["N", 0.9966, 0.8308, 0.5958], ["N", 0.9973, 0.3315, 0.5957], ["Ga", 0.167, 0.6676, 0.5533], ["Ga", 0.3329, 0.9992, 0.5536], ["Ga", 0.1661, 0.1664, 0.5542], ["Ga", 0.3331, 0.4997, 0.5537], ["Ga", 0.5003, 0.8339, 0.5534], ["Ga", 0.5001, 0.3331, 0.5538], ["Ga", 0.6659, 0.6659, 0.5538], ["Ga", 0.8337, 0.0002, 0.5535], ["Ga", 0.6671, 0.1673, 0.5545], ["Ga", 0.8319, 0.4988, 0.5542], ["Ga", 0.9997, 0.8333, 0.5537], ["Ga", 0.9996, 0.3327, 0.5536], ["N", 0.0, 0.5, 0.5397], ["N", 0.1667, 0.8333, 0.5397], ["N", 0.0, 0.0, 0.5397], ["N", 0.1667, 0.3333, 0.5397], ["N", 0.3333, 0.6667, 0.5397], ["N", 0.3333, 0.1667, 0.5397], ["N", 0.5, 0.5, 0.5397], ["N", 0.6667, 0.8333, 0.5397], ["N", 0.5, 0.0, 0.5397], ["N", 0.6667, 0.3333, 0.5397], ["N", 0.8333, 0.6667, 0.5397], ["N", 0.8333, 0.1667, 0.5397], ["Ga", 0.0, 0.5, 0.4972], ["Ga", 0.1667, 0.8333, 0.4972], ["Ga", 0.0, 0.0, 0.4972], ["Ga", 0.1667, 0.3333, 0.4972], ["Ga", 0.3333, 0.6667, 0.4972], ["Ga", 0.3333, 0.1667, 0.4972], ["Ga", 0.5, 0.5, 0.4972], ["Ga", 0.6667, 0.8333, 0.4972], ["Ga", 0.5, 0.0, 0.4972], ["Ga", 0.6667, 0.3333, 0.4972], ["Ga", 0.8333, 0.6667, 0.4972], ["Ga", 0.8333, 0.1667, 0.4972], ["N", 0.1667, 0.6667, 0.4833], ["N", 0.3333, 1.0, 0.4833], ["N", 0.1667, 0.1667, 0.4833], ["N", 0.3333, 0.5, 0.4833], ["N", 0.5, 0.8333, 0.4833], ["N", 0.5, 0.3333, 0.4833], ["N", 0.6667, 0.6667, 0.4833], ["N", 0.8333, 1.0, 0.4833], ["N", 0.6667, 0.1667, 0.4833], ["N", 0.8333, 0.5, 0.4833], ["N", 0.0, 0.8333, 0.4833], ["N", 1.0, 0.3333, 0.4833], ["Ga", 0.1667, 0.6667, 0.4407], ["Ga", 0.3333, 1.0, 0.4407], ["Ga", 0.1667, 0.1667, 0.4407], ["Ga", 0.3333, 0.5, 0.4407], ["Ga", 0.5, 0.8333, 0.4407], ["Ga", 0.5, 0.3333, 0.4407], ["Ga", 0.6667, 0.6667, 0.4407], ["Ga", 0.8333, 1.0, 0.4407], ["Ga", 0.6667, 0.1667, 0.4407], ["Ga", 0.8333, 0.5, 0.4407], ["Ga", 0.0, 0.8333, 0.4407], ["Ga", 1.0, 0.3333, 0.4407], ["N", 0.0, 0.5, 0.4268], ["N", 0.1667, 0.8333, 0.4268], ["N", 0.0, 0.0, 0.4268], ["N", 0.1667, 0.3333, 0.4268], ["N", 0.3333, 0.6667, 0.4268], ["N", 0.3333, 0.1667, 0.4268], ["N", 0.5, 0.5, 0.4268], ["N", 0.6667, 0.8333, 0.4268], ["N", 0.5, 0.0, 0.4268], ["N", 0.6667, 0.3333, 0.4268], ["N", 0.8333, 0.6667, 0.4268], ["N", 0.8333, 0.1667, 0.4268], ["Ga", 0.0, 0.5, 0.3842], ["Ga", 0.1667, 0.8333, 0.3842], ["Ga", 0.0, 0.0, 0.3842], ["Ga", 0.1667, 0.3333, 0.3842], ["Ga", 0.3333, 0.6667, 0.3842], ["Ga", 0.3333, 0.1667, 0.3842], ["Ga", 0.5, 0.5, 0.3842], ["Ga", 0.6667, 0.8333, 0.3842], ["Ga", 0.5, 0.0, 0.3842], ["Ga", 0.6667, 0.3333, 0.3842], ["Ga", 0.8333, 0.6667, 0.3842], ["Ga", 0.8333, 0.1667, 0.3842], ["N", 0.1667, 0.6667, 0.3703], ["N", 0.3333, 1.0, 0.3703], ["N", 0.1667, 0.1667, 0.3703], ["N", 0.3333, 0.5, 0.3703], ["N", 0.5, 0.8333, 0.3703], ["N", 0.5, 0.3333, 0.3703], ["N", 0.6667, 0.6667, 0.3703], ["N", 0.8333, 1.0, 0.3703], ["N", 0.6667, 0.1667, 0.3703], ["N", 0.8333, 0.5, 0.3703], ["N", 0.0, 0.8333, 0.3703], ["N", 1.0, 0.3333, 0.3703], ["H", 0.3333, 1.0, 0.3481], ["H", 0.1667, 0.1667, 0.3481], ["H", 0.3333, 0.5, 0.3481], ["H", 0.5, 0.8333, 0.3481], ["H", 0.6667, 0.6667, 0.3481], ["H", 0.6667, 0.1667, 0.3481], ["H", 0.8333, 0.5, 0.3481], ["H", 0.0, 0.8333, 0.3481], ["H", 1.0, 0.3333, 0.3481], ["Ga", 0.9995, 0.5006, 0.9998], ["Ga", 0.1708, 0.8374, 0.9986], ["Ga", 0.0012, 0.0015, 0.9998], ["Ga", 0.1685, 0.3388, 0.0002], ["Ga", 0.3382, 0.6674, 0.9999], ["Ga", 0.3356, 0.1646, 0.0015], ["Ga", 0.4968, 0.4991, 0.0014], ["Ga", 0.6708, 0.8393, 0.9994], ["Ga", 0.5038, 0.9992, 0.0004], ["Ga", 0.6674, 0.3373, 0.0013], ["Ga", 0.8388, 0.6705, 0.9999], ["Ga", 0.8376, 0.1718, 0.0003], ["N", 0.1692, 0.6695, 0.0121], ["N", 0.3358, 0.9979, 0.0145], ["N", 0.1682, 0.1685, 0.0129], ["N", 0.3337, 0.5021, 0.0155], ["N", 0.5039, 0.8339, 0.0145], ["N", 0.4998, 0.3334, 0.0152], ["N", 0.6695, 0.6694, 0.0122], ["N", 0.8372, 0.0037, 0.0141], ["N", 0.6688, 0.1695, 0.0133], ["N", 0.8352, 0.5039, 0.0145], ["N", 0.005, 0.8371, 0.0136], ["N", 0.0015, 0.3371, 0.0148], ["Ga", 0.1672, 0.6672, 0.0555], ["Ga", 0.3335, 0.9991, 0.0565], ["Ga", 0.1666, 0.1672, 0.056], ["Ga", 0.333, 0.5003, 0.0569], ["Ga", 0.5005, 0.8331, 0.0564], ["Ga", 0.4999, 0.3333, 0.0569], ["Ga", 0.6672, 0.6673, 0.0557], ["Ga", 0.8338, 0.0005, 0.0563], ["Ga", 0.667, 0.1669, 0.0562], ["Ga", 0.8339, 0.5007, 0.0565], ["Ga", 0.0011, 0.834, 0.0562], ["Ga", 0.0003, 0.334, 0.0566], ["N", 0.0, 0.5, 0.0704], ["N", 0.1667, 0.8333, 0.0704], ["N", 0.0, 0.0, 0.0704], ["N", 0.1667, 0.3333, 0.0704], ["N", 0.3333, 0.6667, 0.0704], ["N", 0.3333, 0.1667, 0.0704], ["N", 0.5, 0.5, 0.0704], ["N", 0.6667, 0.8333, 0.0704], ["N", 0.5, 0.0, 0.0704], ["N", 0.6667, 0.3333, 0.0704], ["N", 0.8333, 0.6667, 0.0704], ["N", 0.8333, 0.1667, 0.0704], ["Ga", 0.0, 0.5, 0.113], ["Ga", 0.1667, 0.8333, 0.113], ["Ga", 0.0, 0.0, 0.113], ["Ga", 0.1667, 0.3333, 0.113], ["Ga", 0.3333, 0.6667, 0.113], ["Ga", 0.3333, 0.1667, 0.113], ["Ga", 0.5, 0.5, 0.113], ["Ga", 0.6667, 0.8333, 0.113], ["Ga", 0.5, 0.0, 0.113], ["Ga", 0.6667, 0.3333, 0.113], ["Ga", 0.8333, 0.6667, 0.113], ["Ga", 0.8333, 0.1667, 0.113], ["N", 0.1667, 0.6667, 0.1269], ["N", 0.3333, 1.0, 0.1269], ["N", 0.1667, 0.1667, 0.1269], ["N", 0.3333, 0.5, 0.1269], ["N", 0.5, 0.8333, 0.1269], ["N", 0.5, 0.3333, 0.1269], ["N", 0.6667, 0.6667, 0.1269], ["N", 0.8333, 1.0, 0.1269], ["N", 0.6667, 0.1667, 0.1269], ["N", 0.8333, 0.5, 0.1269], ["N", 0.0, 0.8333, 0.1269], ["N", 1.0, 0.3333, 0.1269], ["Ga", 0.1667, 0.6667, 0.1694], ["Ga", 0.3333, 1.0, 0.1694], ["Ga", 0.1667, 0.1667, 0.1694], ["Ga", 0.3333, 0.5, 0.1694], ["Ga", 0.5, 0.8333, 0.1694], ["Ga", 0.5, 0.3333, 0.1694], ["Ga", 0.6667, 0.6667, 0.1694], ["Ga", 0.8333, 1.0, 0.1694], ["Ga", 0.6667, 0.1667, 0.1694], ["Ga", 0.8333, 0.5, 0.1694], ["Ga", 0.0, 0.8333, 0.1694], ["Ga", 1.0, 0.3333, 0.1694], ["N", 0.0, 0.5, 0.1834], ["N", 0.1667, 0.8333, 0.1834], ["N", 0.0, 0.0, 0.1834], ["N", 0.1667, 0.3333, 0.1834], ["N", 0.3333, 0.6667, 0.1834], ["N", 0.3333, 0.1667, 0.1834], ["N", 0.5, 0.5, 0.1834], ["N", 0.6667, 0.8333, 0.1834], ["N", 0.5, 0.0, 0.1834], ["N", 0.6667, 0.3333, 0.1834], ["N", 0.8333, 0.6667, 0.1834], ["N", 0.8333, 0.1667, 0.1834], ["Ga", 0.0, 0.5, 0.2259], ["Ga", 0.1667, 0.8333, 0.2259], ["Ga", 0.0, 0.0, 0.2259], ["Ga", 0.1667, 0.3333, 0.2259], ["Ga", 0.3333, 0.6667, 0.2259], ["Ga", 0.3333, 0.1667, 0.2259], ["Ga", 0.5, 0.5, 0.2259], ["Ga", 0.6667, 0.8333, 0.2259], ["Ga", 0.5, 0.0, 0.2259], ["Ga", 0.6667, 0.3333, 0.2259], ["Ga", 0.8333, 0.6667, 0.2259], ["Ga", 0.8333, 0.1667, 0.2259], ["N", 0.1667, 0.6667, 0.2398], ["N", 0.3333, 1.0, 0.2398], ["N", 0.1667, 0.1667, 0.2398], ["N", 0.3333, 0.5, 0.2398], ["N", 0.5, 0.8333, 0.2398], ["N", 0.5, 0.3333, 0.2398], ["N", 0.6667, 0.6667, 0.2398], ["N", 0.8333, 1.0, 0.2398], ["N", 0.6667, 0.1667, 0.2398], ["N", 0.8333, 0.5, 0.2398], ["N", 0.0, 0.8333, 0.2398], ["N", 1.0, 0.3333, 0.2398], ["H", 0.3333, 1.0, 0.262], ["H", 0.1667, 0.1667, 0.262], ["H", 0.3333, 0.5, 0.262], ["H", 0.5, 0.8333, 0.262], ["H", 0.6667, 0.6667, 0.262], ["H", 0.6667, 0.1667, 0.262], ["H", 0.8333, 0.5, 0.262], ["H", 0.0, 0.8333, 0.262], ["H", 1.0, 0.3333, 0.262], ["O", 0.3143, 0.0277, 0.6979], ["Ga", 0.3225, 0.3496, 0.6753], ["O", 0.4846, 0.6397, 0.913], ["O", 0.2891, 0.1127, 0.8499], ["O", 0.9691, 0.4841, 0.9601], ["Hf", 0.0147, 0.8441, 0.9326], ["Ga", 0.5084, 0.8391, 0.6653], ["O", 0.9167, 0.6747, 0.9055], ["O", 0.9456, 0.952, 0.9024], ["O", 0.1636, 0.3666, 0.9613], ["Ga", 0.1212, 0.3417, 0.8864], ["Ga", 0.2801, 0.8444, 0.8808], ["Hf", 0.0971, 0.0097, 0.8685], ["O", 0.3057, 0.1871, 0.7523], ["O", 0.9243, 0.3557, 0.8052], ["Ga", 0.7397, 0.5464, 0.7539], ["Ga", 0.1905, 0.5283, 0.6673], ["O", 0.0103, 0.8254, 0.6951], ["Ga", 0.0104, 0.3605, 0.9391], ["O", 0.9021, 0.5325, 0.7514], ["Hf", 0.4844, 0.1809, 0.8704], ["O", 0.875, 0.963, 0.7038], ["O", 0.4245, 0.9782, 0.8571], ["O", 0.3462, 0.6829, 0.6495], ["O", 0.9278, 0.8456, 0.8512], ["O", 0.0321, 0.5254, 0.6476], ["O", 0.3284, 0.1383, 0.649], ["O", 0.1239, 0.5997, 0.699], ["O", 0.4178, 0.9796, 0.7502], ["O", 0.623, 0.1514, 0.6995], ["Ga", 0.0528, 0.7009, 0.766], ["O", 0.3705, 0.6656, 0.9606], ["O", 0.4741, 0.3493, 0.6965], ["O", 0.1787, 0.866, 0.957], ["O", 0.455, 0.4618, 0.9628], ["O", 0.1692, 0.9226, 0.8969], ["O", 0.8753, 0.6836, 0.9596], ["Hf", 0.7503, 0.3198, 0.784], ["O", 0.6642, 0.8959, 0.7527], ["Ga", 0.3234, 0.4946, 0.9375], ["Ga", 0.851, 0.6588, 0.8674], ["O", 0.0397, 0.6849, 0.8047], ["O", 0.6955, 0.9344, 0.9048], ["O", 0.5546, 0.8128, 0.8534], ["Ga", 0.4812, 0.139, 0.6717], ["O", 0.8634, 0.1833, 0.9606], ["Hf", 0.5834, 0.0006, 0.8314], ["O", 0.3578, 0.3397, 0.8045], ["O", 0.4025, 0.6473, 0.7493], ["O", 0.0661, 0.1692, 0.8054], ["Ga", 0.806, 0.8176, 0.6704], ["Ga", 0.3537, 0.7224, 0.7816], ["O", 0.198, 0.6732, 0.7578], ["Ga", 0.5105, 0.5115, 0.8878], ["Hf", 0.978, 0.1566, 0.6806], ["Hf", 0.5971, 0.7221, 0.7318], ["O", 0.6381, 0.4533, 0.9107], ["O", 0.1658, 0.6899, 0.8621], ["Ga", 0.8405, 0.3535, 0.8723], ["O", 0.1727, 0.4798, 0.913], ["Ga", 0.639, 0.4918, 0.6733], ["O", 0.6652, 0.8371, 0.6492], ["O", 0.6601, 0.3674, 0.9618], ["Ga", 0.2054, 0.2547, 0.7788], ["Hf", 0.0691, 0.565, 0.8303], ["O", 0.5467, 0.6473, 0.8077], ["Ga", 0.9432, 0.8674, 0.7278], ["Hf", 0.5126, 0.813, 0.9329], ["Hf", 0.2088, 0.5219, 0.7319], ["Hf", 0.9984, 0.6533, 0.6757], ["Ga", 0.1656, 0.9989, 0.6715], ["O", 0.355, 0.147, 0.962], ["O", 0.8738, 0.517, 0.8525], ["O", 0.6241, 0.3172, 0.6527], ["Hf", 0.4774, 0.323, 0.9382], ["O", 0.1652, 0.3528, 0.6509], ["O", 0.6194, 0.1625, 0.8053], ["O", 0.4951, 0.9732, 0.9608], ["O", 0.8605, 0.1543, 0.6495], ["O", 0.48, 0.4723, 0.6503], ["O", 0.9808, 0.212, 0.9117], ["Ga", 0.3196, 0.3061, 0.8447], ["O", 0.798, 0.0459, 0.8396], ["O", 0.8078, 0.4994, 0.6927], ["O", 0.0955, 0.882, 0.7505], ["O", 0.541, 0.5112, 0.7523], ["O", 0.5384, 0.8471, 0.7042], ["O", 0.6443, 0.3492, 0.7418], ["O", 0.3561, 0.4882, 0.8598], ["O", 0.9831, 0.9805, 0.9587], ["O", 0.6861, 0.8755, 0.9596], ["O", 0.3737, 0.8618, 0.9141], ["O", 0.6679, 0.6666, 0.6939], ["Hf", 0.593, 0.0105, 0.735], ["O", 0.4472, 0.1469, 0.912], ["Ga", 0.9526, 0.2166, 0.8245], ["O", 0.4785, 0.8737, 0.8006], ["Ga", 0.5332, 0.4901, 0.7957], ["O", 0.501, 0.3652, 0.8595], ["O", 0.9816, 0.9758, 0.6513], ["O", 0.6842, 0.6635, 0.8713], ["O", 0.7583, 0.2035, 0.7498], ["O", 0.4932, 0.9901, 0.6506], ["Ga", 0.4269, 0.6411, 0.8355], ["Ga", 0.2808, 0.0117, 0.7378], ["Ga", 0.3629, 0.9958, 0.9406], ["O", 0.8187, 0.6604, 0.6504], ["O", 0.2948, 0.4873, 0.6964], ["O", 0.138, 0.8275, 0.6501], ["O", 0.8686, 0.3825, 0.9108], ["O", 0.3565, 0.3653, 0.9115], ["O", 0.6905, 0.4703, 0.793], ["O", 0.2646, 0.6042, 0.814], ["Ga", 0.4676, 0.3306, 0.7358], ["O", 0.1713, 0.3611, 0.7544], ["O", 0.0041, 0.3563, 0.8563], ["Hf", 0.8165, 0.5019, 0.9342], ["O", 0.9559, 0.2994, 0.7038], ["Hf", 0.8598, 0.0351, 0.9341], ["Hf", 0.7466, 0.8711, 0.868], ["Hf", 0.7919, 0.3254, 0.7128], ["O", 0.1683, 0.1725, 0.6875], ["O", 0.673, 0.2037, 0.8625], ["O", 0.7911, 0.732, 0.7473], ["O", 0.1399, 0.214, 0.8643]]}, "definitions": "The barrier for holes is the channel's valence edge less the insulator's, and that for electrons is the insulator's conduction edge less the channel's. By our own rule, the glass's valence edge passes over one filled level for every 20 anions, which in oxides usually puts it 0.2 to 0.7 eV under the highest, and with nitrogen can put it further. Its conduction edge passes over up to as many empty levels that are spread over fewer than ten atoms.", "run_times": ["r²SCAN and HSE06 on the channel's crystal (4 atoms): 11 s on 16 vCPUs (Intel Xeon).", "melt, quench and vibrations of the glass with PET-MAD, 6 runs (108 atoms): 5,828 to 6,264 s each on 4 vCPUs (AMD EPYC).", "r²SCAN relaxation of the glass in the DFT code, 6 runs (108 atoms): 236 to 1,474 s each on 16 vCPUs (AMD EPYC, Intel Xeon).", "levels of the glass in the DFT code, once with HSE06 and twice with dielectric-dependent PBE0, 6 runs (108 atoms): 441 to 980 s each on 16 vCPUs (AMD EPYC, Intel Xeon).", "melt and quench of the insulator on the channel with PET-MAD, 10 runs (293 atoms): 971 to 2,574 s each on 16 vCPUs (AMD EPYC, Intel Xeon).", "r²SCAN relaxation of the stack in the DFT code, 10 runs (383 atoms): 378 to 1,233 s each on 16 vCPUs (AMD EPYC, Intel Xeon)."]}